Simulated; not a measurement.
{"formula": "BeSn2Br6", "space_group": "C2/c", "property": "orbital make-up of the electronic states", "method": {"name": "r²SCAN+rVV10, with Löwdin's projections of the states", "program": "our DFT code", "known_error": "In our tests on 61 crystals, our DFT code and VASP agreed within 0.05 eV on a centre and 1 point on a share nine times in ten, but another choice of orbitals often changes a share by 10 to 60% of itself, and typically moves a centre by 0.1 eV, or by 0.3 for an early metal's d and 0.7 for a metal's p."}, "notes": ["Our DFT code projects the states on free atoms' orbitals, made orthogonal by Löwdin's method, and our own script averages over energy, so counts and shares are approximate.", "A shell's centre is the mean energy of the middle 80% of its filled states, over all its element's atoms, and its marks are the means around their 10% and 90% points. Its count includes its share of the bonds, so a formally empty shell has one too.", "Energies are from the valence-band top, and states are counted down to −17 eV. A shell may have gaps between its marks, so its centre is a mean and needn't be a level. Weight in a distant band can pull a mark far out, and the centre too.", "The shares of the highest filled and the lowest empty state are means over any states that are degenerate with them. Those within 0.3 eV can differ, since a flatter band nearby can outweigh that state.", "The rest of the states lies in shells that aren't named, such as most elements' outer s, or in no orbital, as between the atoms.", "These states are calculated without spin–orbit coupling, which would split Br 4p and Sn 5p.", "The remaining notes are on the crystal's structure and ground state.", "The gap of a halide in r²SCAN+rVV10 is typically 25 to 35% too narrow, by our tests."], "caution": "The crystal's structure or ground state is in some doubt; see the notes after the results.", "structure": {"cell": {"a": 16.694, "b": 8.866, "c": 10.607, "beta": 135.24}, "sites": [["Be", "4e", 0, 0.0956, 0.25], ["Sn", "8f", 0.1246, 0.3449, 0.7195], ["Br", "8f", 0.129, 0.2487, 0.4784], ["Br", "8f", 0.1013, 0.3487, 1.0291], ["Br", "8f", 0.1115, -0.0293, 0.2492]], "relaxed_in": "r²SCAN+rVV10", "starting_structure": "a calculated one from the Alexandria database"}, "values": {"filled_shells": {"Sn 5s": {"electrons_per_atom": 1.9, "centre_eV": -4.76, "lower_mark_eV": -7.3, "upper_mark_eV": -0.4}, "Sn 5p": {"electrons_per_atom": 1.5, "centre_eV": null, "lower_mark_eV": null, "upper_mark_eV": -0.6}, "Br 4p": {"electrons_per_atom": 5.3, "centre_eV": -1.91, "lower_mark_eV": -4.2, "upper_mark_eV": -0.6}}, "shares_within_0.3_eV_of_the_valence_band_top_percent": {"Br 4p": 72, "Sn 5s": 18, "Sn 5p": 8, "the rest": 1}, "shares_within_0.3_eV_of_the_conduction_band_bottom_percent": {"Sn 5p": 71, "Br 4p": 13, "Sn 5s": 1, "the rest": 15}, "shares_of_the_highest_filled_state_percent": {"Br 4p": 69, "Sn 5s": 18, "Sn 5p": 13, "the rest": 1}, "shares_of_the_lowest_empty_state_percent": {"Sn 5p": 67, "Br 4p": 15, "Sn 5s": 2, "the rest": 16}}, "ground_state": {"method": "r²SCAN+rVV10", "program": "our DFT code", "energy_above_hull_meV_per_atom": 54, "magnetic_order": "none"}, "notes_on_the_results": {"notes": ["Part of Sn 5p lies far down, among the s bands, which pull its lower mark down to −12.8 eV, and can pull its centre too, which comes out at −3.36 eV, so neither is given as a value.", "The remaining notes are on the crystal's structure and ground state.", "The crystal's relaxation moved far from the starting structure."]}, "run_times": {"this_property": ["Our DFT code, r²SCAN+rVV10 single point with density of states (18 atoms, 4×4×4 k-mesh, 8×8×8 k-mesh for the density of states): 95 s on 16 vCPUs (Intel Xeon)."]}}